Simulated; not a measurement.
{"formula": "Cd(HF)(AsF6)2", "space_group": "P2_1/c", "property": "point defect", "of": {"defect": "O on F's site", "site": ["F", "4e", 0.3452, 0.723, 0.1569]}, "method": {"name": "r²SCAN supercell at one k-point, searched from several starting structures in PBEsol, corrected for its size, and set against HSE06's band edges", "program": "VASP 6.6.1, with our DFT code for the band edges and the permittivity, and pydefect 0.10.1 for the correction", "known_error": "Twenty-four acceptors' levels were 0.26 eV from measured ones on average, and mostly too deep; formation energies were 0.5 eV off for Schottky and Frenkel pairs, nearly all in halides, and a like calculation of neutral oxygen vacancies was 0.8 eV off."}, "notes": ["Each charge's spin was chosen at a k-point that splits degenerate levels, and in PBEsol unless another came close there, so a higher one may be the true one. Only the nearest neighbours are listed, so longer bonds may be left out.", "The remaining notes are on the crystal's structure and ground state.", "The gap of a halide in r²SCAN is typically 25 to 35% too narrow, by our tests."], "caution": "Some of these results are doubtful; see the notes after them.", "structure": {"cell": {"a": 9.411, "b": 9.345, "c": 10.562, "beta": 104.02}, "sites": [["Cd", "4e", 0.2571, 0.1718, 0.0111], ["As", "4e", 0.0036, 0.6252, 0.2986], ["As", "4e", 0.4919, 0.6667, 0.6766], ["H", "4e", 0.1876, 0.036, 0.5941], ["F", "4e", 0.0476, 0.2249, 0.0756], ["F", "4e", 0.0487, 0.5252, 0.176], ["F", "4e", 0.1054, 0.2588, 0.8166], ["F", "4e", 0.1063, 0.5118, 0.4203], ["F", "4e", 0.1485, 0.0214, 0.2054], ["F", "4e", 0.1502, 0.7341, 0.3126], ["F", "4e", 0.2402, 0.0773, 0.5381], ["F", "4e", 0.3452, 0.723, 0.1569], ["F", "4e", 0.3497, 0.0654, 0.8178], ["F", "4e", 0.3896, 0.5407, 0.5676], ["F", "4e", 0.3954, 0.2069, 0.2201], ["F", "4e", 0.4582, 0.5799, 0.807], ["F", "4e", 0.4621, 0.253, 0.9587]], "relaxed_in": "r²SCAN", "starting_structure": "a measured one from the Crystallography Open Database"}, "values": {"stable_charges": null, "transition_levels": null, "formation_energy_with_fermi_level_at_valence_band_top_eV": null, "formation_energy_with_fermi_level_in_mid_gap_eV": null}, "ground_state": {"method": "r²SCAN", "program": "our DFT code", "energy_above_hull_meV_per_atom": 0, "magnetic_order": "none"}, "notes_on_the_results": {"notes": ["Charges from +1 to −1 were calculated, in a supercell of 68 atoms whose images lie 9.3 Å apart. There, at one mean-value k-point, away from Γ, VASP relaxed twelve defect structures with PBEsol, and then, with r²SCAN, the best at each charge that the defect held. A relaxation stops, often at its first step in the second functional, once it is predicted to gain under 4 meV more in the first or 8 meV in the second, and that gain is counted. One that runs out of steps may have up to 50 meV left. The size correction (after Kumagai and Oba) uses a static permittivity taken as 4.4 to 8.2 by axis. In our DFT code's perturbation theory with r²SCAN a polar vibration is too near zero in frequency to fix the permittivity, and that vibration is taken as real and very soft. Of three sites it is on the one that is lowest at a charge of −1, by 0.15 and 0.89 eV in PBEsol. Its other charges were started only there, and on another site its levels may differ. Of the 13 sites that F has, only three were calculated.", "The band edges are HSE06's, by our DFT code, 7.0 eV apart. Aligned by the mean electrostatic potential, HSE06's valence-band top lies 1.16 eV below r²SCAN's, and its conduction-band bottom 0.47 eV above r²SCAN's, whose gap is 5.35 eV with the supercell's settings. Unless it is said below, a deep level stays put while those edges move, so its depth changes by that edge's shift.", "The defect's levels aren't settled, since at a charge of +1 the whole cell rearranged. Started from the same rearrangement, the perfect supercell gains nothing that matters in PBEsol, so the rearrangement is the defect's own, and reaches too far for this cell.", "The study goes on without counting those runs of the defect, so none of the numbers below is settled. As the Fermi level rises through the gap, the defect's charge goes from +1 to 0, then −1. (+1/0) lies 2.02 eV above the valence-band top and 4.97 eV below the conduction-band bottom. (0/−1) lies 3.96 eV above the valence-band top and 3.03 eV below the conduction-band bottom. A missing state could only deepen the acceptor level.", "At a charge of −1, it has 1 H at 1.01 Å and 1 As at 1.71 Å, where F had 1 As at 1.70 Å, and lies 0.5 Å off the site, and one H atom has moved 1.6 Å towards the defect's site. At a charge of 0, with one unpaired electron and 90% of the atoms' spin on one O, it has 1 H at 1.67 Å and 1 As at 1.80 Å, where F had 1 As at 1.70 Å, and lies 0.5 Å off the site, and one H atom has moved 1.1 Å off its site. At a charge of +1, with two unpaired electrons and 90% of the atoms' spin on one O, it has 1 As at 2.05 Å and 2 F at 2.42 to 2.49 Å, where F had 1 As at 1.70 Å and 2 F at 2.43 to 2.48 Å.", "Formation energy, not settled: 2.27 eV with the Fermi level in mid-gap (0.25 eV at the valence-band top and −0.76 eV at the conduction-band bottom), under the conditions of growth that favour the defect most, with chemical potentials, counted from the elements at 0 K, of −1.10 eV for O and −2.12 eV for F, in equilibrium with O₂ gas at 1000 K and 1 bar, solid Cd(AsF₆)₂ (structure by analogy), solid CdF₂ from the Materials Project and solid (H₃O)AsF₆ from the Materials Project. Where the energy is below zero, the defect would form until it had moved the Fermi level.", "At a charge of −1 the defect can capture a hole from the valence-band top, which frees 3.96 eV. Its luminescence isn't settled, since its levels aren't, so these numbers are only for information. The atoms then move, by 5.9 amu^½ Å in mass-weighted distance, and give 2.04 eV to phonons, so the emission peaks at 1.91 eV. Of that relaxation, 0.58 eV is the correction for the cell's size, mostly for the ions' polarisation beyond it. The motion and its forces are only those within the cell. By the forces that set off that motion, the phonons' mean energy is 38 meV, and so the Huang–Rhys factor is 53. That makes the band 0.66 eV wide at half its height in the cold, and 0.83 eV at 300 K. The two states' parabolas cross 0.45 eV up, which is the classical barrier to capture without light. Any error in HSE06's gap passes into these energies.", "At a charge of +1 at least one starting structure didn't settle, or rearranged the whole cell, and is left out.", "These further numbers aren't settled. Another state at a charge of +1 isn't counted, since the whole cell rearranged. If it is counted, then by r²SCAN's own states, at +1, 0 and −1, the uncounted state at a charge of +1 misses being stable by 0.12 eV."]}, "run_times": {"this_property": ["Our DFT code, r²SCAN single point (68 atoms, 12 k-points): 10 s on 16 vCPUs (AMD EPYC).", "Our DFT code, HSE06 single point with band energies (68 atoms, 6 k-points, bands at 1 k-point): 4.4 min on 32 vCPUs (Intel Xeon).", "Our DFT code, r²SCAN single point with band energies (68 atoms, 3×3×3 k-mesh, bands at 4 k-points): 13 s on 16 vCPUs (AMD EPYC).", "Our DFT code, r²SCAN DFPT Γ-point phonons, permittivity and Born charges with their ground state (68 atoms, 12 k-points, further k-points of its own for the field's response): 5.4 min on 16 vCPUs (AMD EPYC).", "pydefect, finite-size charge corrections, 13 runs: 2 to 5 s each on 4 vCPUs (AMD EPYC), summing to 53 s.", "Its runs, timed or not, include those on the perfect crystal, and any on an element, but not those behind its hull of competing phases."]}}